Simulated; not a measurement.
{"formula": "CoFe2O4", "space_group": "Imma", "property": "the elastic constants, and the bulk, shear and Young's moduli", "method": {"name": "small strains, starting from the crystal as relaxed in r²SCAN+D3", "program": "our DFT code", "run_in": "r²SCAN+D3", "as_run": ["Our DFT code strained the relaxed crystal, in r²SCAN+D3."], "in_general": "The cell is strained slightly along each independent direction, its atoms are relaxed, and the elastic constants are read from the stresses, in the ground state's own method and magnetic order. The moduli are Hill's means for a dense polycrystal at 0 K. They say how a perfect crystal gives at first, and nothing of when it yields or breaks. Our DFT code, VASP or ABINIT gives the forces and stresses, and our own scripts fit the constants to them. Outside our DFT code they also relax the atoms, and they correct VASP's stress for its cutoff.", "caveats": ["The ground state's runs didn't search the filling of the open d or f shell, so a state of lower energy, perhaps with a gap, may have been missed.", "The real crystal is a cubic spinel that is mostly inverse, with Co and Fe mixed on the octahedral sites. This is an ordered model of the wholly inverse one, in Imma, whose a and b axes lie at 45° to the cube's."]}, "notes": ["Our DFT code strained the relaxed crystal, in r²SCAN+D3."], "caution": "Some of these results are doubtful; see the notes after them.", "structure": {"cell": {"a": 5.892, "b": 5.853, "c": 8.343}, "sites": [["Co", "4a", 0, 0, 0], ["Fe", "4c", 0.25, 0.25, 0.25], ["Fe", "4e", 0, 0.25, 0.6215], ["O", "8h", 0, 0.0137, 0.2499], ["O", "8i", 0.2414, 0.25, 0.0085]], "relaxed_in": "r²SCAN+D3", "starting_structure": "a guess, made by putting its elements into the structure of NiFe2O4 from the Materials Project"}, "values": {"bulk_modulus_in_GPa": null, "shear_modulus_in_GPa": null, "Young's_modulus_in_GPa": null}, "notes_on_the_results": {"notes": ["Stiffness: no reliable result. The energy jumps in a strained cell, as it does where the electrons end in another state, so the stresses give no reliable elastic constants.", "A linear fit to the stresses all the same gives, in GPa, C₁₁ = 313, C₁₂ = 135, C₁₃ = 153, C₂₂ = 364, C₂₃ = 160, C₃₃ = 270, C₄₄ = 57.2, C₅₅ = 79.6, C₆₆ = 55.7 (atoms relaxed under strains of about 2%, x along a and y in the plane of a and b). Hill's mean of those gives a bulk modulus of 204 GPa and a shear modulus of 69.8 GPa. These numbers may be far off, and don't count as results."], "on_the_method": {"caveats": ["D3's coefficients change steeply with this crystal's size, which may have given it a false cell, energy, modulus or magnetic order."]}}, "run_times": {"this_calculation": ["Our DFT code, r²SCAN+D3 relaxation in a fixed cell for the elastic constants, 7 runs (14 atoms, 12×12×12 k-mesh, spin-polarised): from 7.2 min to 16 min (both of those: 5 steps) on 16 vCPUs, summing to 84 min.", "Our DFT code, r²SCAN+D3 relaxation in a fixed cell for the elastic constants, with its SCF unconverged, 3 runs (14 atoms, 12×12×12 k-mesh, spin-polarised): 6.0 to 11 min each on 16 vCPUs (AMD EPYC), summing to 24 min.", "Together these used 29 vCPU-hours."]}}